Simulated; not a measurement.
{"formula": "Zn4SeS3", "space_group": "P-43m", "property": "barrier to an ion's migration", "of": {"ion": "S", "charge": -2, "mechanism": "vacancy", "path": "the easiest"}, "method": {"name": "r²SCAN in a supercell, on paths from nudged elastic bands in the learned potential PET-MAD", "program": "The DFT code, with UPET 0.3.1 and ASE 3.30 for the paths", "known_error": "For doubly charged ions in crystals without moments we have compared only four barriers with measurements, which plain r²SCAN missed by 0.1 to 0.3 eV, three of them too low."}, "notes": ["The barrier is the least energy, above the lowest form of one isolated vacancy, at which the hops that were found join into an endless path. The energy to make the vacancy, its binding to other defects, and zero-point motion are left out.", "The supercell has 64 atoms and repeats every 10.9 Å, with the crystal's lattice held. The vacancy is made by removing S²⁻, against a uniform background charge, so no polaron goes with it.", "The potential's own values come from structures that the learned potential PET-MAD relaxed and DFT didn't. The potential was trained on r²SCAN, and has no notion of charge.", "Within one search, any second potential only recalculates the energies, with no atom moved, and its figures aren't given here.", "Fixed settings of the search for hops, unless a run says otherwise: BFGS relaxes the defect's forms to 0.015 eV/Å or for 150 steps, whichever comes first. A band starts with 5 to 9 images between its ends, and has springs of 1 eV/Å² and the improved tangent. FIRE moves it to 0.3 eV/Å or for 25 steps, and then, with its top image climbing and looser limits for the others, to 0.04 eV/Å or for 80 steps. A band that passes a resting place is split there. A top image that hasn't settled is then moved on its own, by BFGS. A hop is given up if its ends relax to other places, if over 0.12 eV/Å is left on its top image, or if an atom jumps over 2.2 Å between images. In a larger cell BFGS relaxes each form and saddle to 0.01 eV/Å or for 110 steps, with a saddle kept from moving along its band. Any band still running 120 minutes into the search is stopped, and so is any relaxation at 180 minutes.", "Fixed settings of DFT's correction of a hop: it takes up to 10 quasi-Newton steps, which start from the potential's force constants and move no atom over 0.2 Å. They end once the next is predicted to change the energy by under 0.02 eV, or 0.06 after the last that is allowed, and that change is added. A saddle whose first forces reach 0.15 eV/Å (rms) is also tested by a step off it, if any step is left.", "The remaining notes are on the crystal's structure and ground state.", "The gap in r²SCAN is typically 20 to 30% too narrow, by our tests."], "caution": "Some of these results are doubtful; see the notes after them.", "values": {"barrier_eV": 1.62, "path_crosses_the_crystal": "in all three directions", "hops_calculated_in_DFT": [{"between": "two S sites", "length_Å": 3.86, "direction": "along ⟨110⟩", "saddle_above_the_lowest_form_eV": 1.62}], "neighbours_of_the_moving_ion": {"at_the_limiting_saddle": "3 Zn at 2.19 to 2.40 Å and 1 S at 3.16 Å", "nearest_other_atom_there": "Se at 3.39 Å", "nearest_Zn_there_had_they_not_moved": "1.81 to 2.60 Å", "nearest_Zn_when_it_is_on_its_lattice_site": "4 at 2.34 Å"}, "by_the_learned_potential_alone": {"barrier_without_size_correction_eV": null, "energies_along_the_limiting_hop_without_size_correction_eV": [0.0, 0.68, 0.9, 1.87, 2.25, 1.87, 0.96, 0.74, 0.0], "limiting_hop_bows_by_Å": 0.6}}, "structure": {"cell": {"a": 5.459}, "sites": [["Zn", "4e", 0.2563, 0.2563, 0.2563], ["Se", "1a", 0, 0, 0], ["S", "3c", 0, 0.5, 0.5]], "relaxed_in": "r²SCAN", "starting_structure": "an ordered model of a disordered alloy, made by putting other elements into a structure from the Materials Project or the Crystallography Open Database and relaxing it with the learned potential PET-OMat"}, "ground_state": {"method": "r²SCAN", "program": "dft", "energy_above_hull_meV_per_atom": 8, "magnetic_order": "none"}, "notes_on_the_results": {"notes": ["The barrier isn't corrected for the strain between the defect and its periodic copies, which is often worth 0.1 eV. The potential's correction, from a cell of 256 atoms (18.9 Å), wasn't applied, since the potential is too far from r²SCAN here. By a sum over point charges, the charge's interaction with its copies makes the barrier too high by about 0.6 eV divided by the static permittivity, which wasn't calculated.", "On the potential's vacancy and saddle, r²SCAN found forces of 0.07 eV/Å (rms). Relaxing them in r²SCAN moved atoms by up to 1.05 Å. That took 9 steps for the vacancy and 1 step for the saddle.", "The potential's own barrier has no value, since the top of a hop that may decide the barrier changes from 2.25 to 1.24 eV between supercells of 64 and 256 atoms. Taken as they stand, its energies give 2.25 eV in this supercell.", "The search follows a limited number of forms and hops, and can miss a lower path. Of 3 candidate hops, 1 was followed to a saddle."]}, "run_times": {"this_property": ["The learned potential PET-MAD, relaxations and nudged elastic bands for a vacancy's hops (63 atoms, at least 1 path, minima and saddles relaxed again with 255 atoms): 1.7 min on 16 vCPUs (AMD EPYC).", "The learned potential PET-MAD, finite-difference Hessian to precondition DFT's steps, 2 runs (63 atoms): 54 to 55 s each on 4 vCPUs (AMD EPYC).", "r²SCAN single point, 12 runs (63 atoms, 1 k-point, charged cell): 20 to 48 s each on 4 vCPUs, summing to 7.2 min.", "Together these used 63 vCPU-minutes."]}}